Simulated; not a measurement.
{"formula": "HfRhSb", "space_group": "F-43m", "property": "Seebeck coefficient against doping and temperature", "of": {"carriers": "holes"}, "method": {"name": "Boltzmann equation at a constant relaxation time, on r²SCAN's bands with spin–orbit coupling", "program": "The DFT code and BoltzTraP2 26.3.1", "known_error": "In our only tests with gaps over 1 eV in r²SCAN, on three oxides and TiCoSb, whose gaps reach 2.2 eV, it fell short of all 14 measured coefficients, typically by a third."}, "notes": ["BoltzTraP2 interpolated the bands from 166 k-points that symmetry leaves distinct, and misses further points near the edges by about 3 meV.", "In an intermetallic compound of a transition metal, HSE06 can make the gap far too wide.", "Each mass is that of one parabolic band with as many holes and the same conductivity or Seebeck coefficient. Those are of the holes alone, and count the undoped crystal's own among them.", "While one sign of carrier conducts, the coefficient depends on how the relaxation time changes with energy, and not on its length. The second set of values has scattering in proportion to the density of states, which in doped crystals missed measurements by more, nearly always falling short, and sometimes had the wrong sign.", "Doping only moves the Fermi level in the static crystal's bands, which is crude at 10²¹ per cm³. Phonon drag and polarons are left out, and whether the crystal can be so doped or so heated isn't calculated.", "The remaining notes are on the crystal's structure and ground state.", "The gap in r²SCAN is typically 20 to 30% too narrow, by our tests."], "caution": "Some of these results are doubtful; see the notes after them.", "values": {"net_doping_per_cm3": [1e+18, 1e+19, 1e+20, 1e+21], "seebeck_coefficient_microvolt_per_K": {"300 K": [545, 349, 170, 47], "600 K": [642, 444, 252, 92], "900 K": [668, 500, 305, 132]}, "seebeck_coefficient_with_scattering_by_density_of_states_microvolt_per_K": {"300 K": [483, 289, 122, 23], "600 K": [583, 386, 197, 49], "900 K": [623, 438, 244, 74]}, "conductivity_over_relaxation_time_1e18_per_ohm_m_s": {"300 K": [0.047, 0.47, 4.7, 44], "600 K": [0.046, 0.46, 4.6, 43], "900 K": [0.046, 0.44, 4.4, 40]}, "undoped_seebeck_coefficient_microvolt_per_K": {"600 K": 378, "900 K": 230}, "undoped_seebeck_coefficient_with_scattering_by_density_of_states_microvolt_per_K": {"600 K": 774, "900 K": 502}, "undoped_conductivity_over_relaxation_time_1e18_per_ohm_m_s": {"600 K": 0.00013, "900 K": 0.012}, "undoped_carriers_of_each_sign_per_cm3": {"600 K": 1900000000000000.0, "900 K": 1.8e+17}, "fermi_level_below_the_valence_band_top_eV": {"300 K": [-0.1, -0.03, 0.04, 0.22], "600 K": [-0.25, -0.13, 0.0, 0.21], "900 K": [-0.43, -0.25, -0.06, 0.19]}, "conductivity_mass_in_electron_masses": {"300 K": [0.6, 0.6, 0.6, 0.64], "600 K": [0.61, 0.61, 0.61, 0.66], "900 K": [0.64, 0.64, 0.64, 0.7]}, "seebeck_mass_in_electron_masses": {"300 K": [1.5, 1.5, 1.6, 1.6], "600 K": [1.6, 1.6, 1.6, 1.6], "900 K": [1.6, 1.6, 1.6, 1.7]}, "highest_power_factor_over_relaxation_time_1e10_W_per_m_K2_s": {"300 K": 15, "600 K": 39, "900 K": 71}, "doping_at_that_power_factor_per_cm3": {"300 K": 2e+20, "600 K": 4e+20, "900 K": 1e+21}, "seebeck_coefficient_at_that_power_factor_microvolt_per_K": {"300 K": 120, "600 K": 140, "900 K": 132}, "gap_of_these_bands_eV": 1.21}, "structure": {"cell": {"a": 6.265}, "sites": [["Hf", "4a", 0, 0, 0], ["Rh", "4c", 0.25, 0.25, 0.25], ["Sb", "4b", 0.5, 0.5, 0.5]], "relaxed_in": "r²SCAN", "starting_structure": "a calculated one from the Open Quantum Materials Database"}, "ground_state": {"method": "r²SCAN", "program": "dft", "energy_above_hull_meV_per_atom": 0, "magnetic_order": "none"}, "notes_on_the_results": {"notes": ["The undoped crystal's own electrons and holes change the coefficient by 10 μV/K or more up to 10¹⁸ per cm³ at 900 K, and the second set's often at heavier doping and lower temperature too. Those values hang on the gap, and on giving electrons and holes the same relaxation time. HSE06 gives these bands a gap of 1.44 eV.", "The bands have a gap of 1.21 eV, against a gap of 1.24 eV without spin–orbit coupling.", "Within 0.3 eV of their top, the valence bands have maxima at Γ (one valley, shared by 2 bands) and at Γ (one valley, 0.06 eV lower).", "The undoped values hang on the gap, and the coefficient above all on the assumption that electrons and holes have the same relaxation time. At 600 K they hold only for a perfect crystal, since a real one's defects can outnumber so few carriers. At 600 K the coefficient can be tens of μV/K off, since the sums count no state over 18 kT from the Fermi level. At 300 K the gap is too wide for the sums to give them.", "The highest power factor is sought among the dopings of 10¹⁷ to 10²¹ per cm³ that give the coefficient the carriers' own sign, and leave the Fermi level within 0.5 eV of the gap. At 900 K it is still rising at one of those limits.", "The remaining notes are on the crystal's structure and ground state.", "Learned potentials relaxed some other structures of this formula and put them higher, and DFT didn't calculate them, so one may still be lower."]}, "run_times": {"this_property": ["r²SCAN+SOC single point with band energies, 3 runs (3 atoms, 5×5×5 k-mesh): from 10 s (bands at 61 k-points) to 22 s (bands at 110 k-points) on 4 vCPUs (AMD EPYC), summing to 43 s.", "BoltzTraP2, band interpolation and Boltzmann transport (3 atoms, 10 bands, 166 irreducible k-points): 14 s on 4 vCPUs (Intel Xeon).", "BoltzTraP2, band interpolation and search for valleys (3 atoms, 10 bands, 166 irreducible k-points): 6 s on 4 vCPUs (Intel Xeon).", "Together these used 4.2 vCPU-minutes."]}}